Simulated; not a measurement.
{"formula": "CaIrO3", "space_group": "P6_322", "property": "Bader charges", "method": {"name": "r²SCAN, with Bader's analysis of the density", "program": "our DFT code", "known_error": "In our tests on over 100 crystals, our DFT code's and VASP's mean charges of an element differed by 0.01 e in the median, and by about 0.3 e at most, in perchlorates, where our DFT code's match a calculation with all the electrons."}, "notes": ["A Bader charge is not an oxidation state: in a salt it's usually smaller, and in an alloy it also counts how the atoms share the space.", "Our own script averages the atoms' charges, and gives any maximum of the density on a bond between two like atoms of a non-metal or metalloid to those atoms.", "Electrons between the atoms, as in an electride, count as an atom's unless the density has a maximum there.", "The values leave out spin–orbit coupling.", "The remaining notes are on the crystal's structure and ground state.", "Without a U, r²SCAN can turn an insulating oxide or halide with moments into a metal.", "r²SCAN can give a metal moments that are too large, or that the real one lacks, and can choose the wrong order."], "caution": "The crystal's structure or ground state is in some doubt; see the notes after the results.", "values": {"mean_charges_e": {"Ca": 1.63, "Ir": 1.63, "O": -1.09}, "mean_basin_volumes_Å3": {"Ca": 12.0, "Ir": 12.5, "O": 14.3}}, "structure": {"cell": {"a": 5.49, "c": 5.179}, "sites": [["Ca", "2c", "1/3", "2/3", 0.25], ["Ir", "2b", 0, 0, 0.25], ["O", "6g", 0.7167, 0, 0]], "relaxed_in": "r²SCAN", "starting_structure": "a calculated one from the Alexandria database"}, "ground_state": {"method": "r²SCAN", "program": "our DFT code", "energy_above_hull_meV_per_atom": 84, "magnetic_order": "ferromagnetic", "kind_of_order_is_decided_in_this_method": false}, "notes_on_the_results": {"notes": ["The remaining notes are on the crystal's structure and ground state.", "The crystal lies 84 meV per atom above another structure of this formula, a measured one (COD 9010357) in space group Cmcm.", "The magnetic order is undecided, since the lowest states are too close to rank with confidence.", "The Ir ions lie on a symmetry axis and, by a rough count from the net moment, may have their d level partly filled, and no run started from a Jahn–Teller distortion that alternates from ion to ion. So r²SCAN could have missed a gap that needs such a distortion, or an order of the orbitals or charges.", "The moments vanish in a run with spin–orbit coupling, so the magnetic order that is given may exist only without it."]}, "run_times": {"this_property": ["Our DFT code, r²SCAN single point with Bader charges (10 atoms, 810 k-points, spin-polarised): 62 s on 4 vCPUs (AMD EPYC)."]}}